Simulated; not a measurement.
{"material": "amorphous SiO₂/largely crystalline HfO₂ with an oxide layer of 75% Rb and 25% Nb", "family": "dipole layers between amorphous silica and largely crystalline hafnia", "design": {"dopant": "Nb", "codopant": "Rb", "share": 75}, "added_cations_1e14_per_cm2": {"Nb": 1.81, "Rb": 5.44}, "method": "Learned potentials made this structure. NEP89 quenched the two films, and PET-MAD relaxed them, and then, with every mass set to 25 u, melted the middle of the stack at 5000 K, held it at 3200 K for 4.5 ps, cooled it to 1400 K in 9 ps and then to 100 K, and relaxed it. r²SCAN at 500 eV (PAW, Γ point, dipole correction) then relaxed it for up to 12 steps, towards 0.12 eV/Å. Atoms tagged 0 stayed where the potentials put them, and those tagged 2 moved as one body. The undoped stacks' and crystalline oxides' values were calculated beforehand in the DFT code, with the same PAW files. A threshold shift is the vacuum step of a blank, which is the same stack with a layer of HfO₂, less this stack's.", "check_against_measurements": "This method missed its check: for six elements, differences between mean shifts were 0.32 V off, where 0.25 was allowed and predicting no change gives 0.44. That supports a large change's direction, and not its size. The other quantities are unchecked. No measured shift was compared for Nb. No measured shift was compared for Rb.", "limits": "There is no silicon channel, gate metal or fixed charge, and the layer was put at the interface by hand. The potentials have no explicit long-range electrostatics. PET-MAD's energies favour large dipoles more than r²SCAN's do, so it probably exaggerates differences between layers. The slab's free faces can set its gap. The melt's height is fixed by an assumed volume for each oxide, which the added thickness mostly repeats.", "note": "This is one small glass. Its step scatters from glass to glass by 0.6 to 1.2 V, depending on the layer, so only the mean of many is a prediction. A state's shares are as the DFT code divides it among the atoms, and another division would give other shares.", "zero_of_the_shifts": "The blank only adds HfO₂ to HfO₂, which should shift nothing, yet its vacuum step lies 0.26 ± 0.05 V from that of the stack with no layer, for an unknown cause. So the zero of these shifts is unsure by about that much, and those from the blank were mostly more negative than the measured ones.", "threshold_shift_of_all_cells_V": {"mean": -1.664, "standard_error": 0.115, "cells": 126, "mean_from_the_stack_with_no_layer": -1.396}, "r2SCAN": {"vacuum_step_hafnia_less_silica_eV": 0.559, "slab_gap_eV": 2.763, "highest_filled_state_shares": {"O": 0.93, "Si": 0.0, "Hf": 0.06, "Rb": 0.01, "Nb": 0.0}, "lowest_empty_state_shares": {"O": 0.31, "Si": 0.01, "Hf": 0.06, "Rb": 0.0, "Nb": 0.62}, "threshold_shift_V": -1.825, "largest_force_left_eV_per_angstrom": 0.056, "dopants": {"Nb": {"effective_coordination_number": 5.64, "oxygen_bond_angstrom": 1.994, "share_of_its_oxygens_on_Si": 0.33, "share_of_its_oxygens_on_Hf": 0.67}, "Rb": {"effective_coordination_number": 6.3, "oxygen_bond_angstrom": 2.95, "share_of_its_oxygens_on_Si": 0.59, "share_of_its_oxygens_on_Hf": 0.52}}, "Si_O_Si_bridges": 44, "oxygens_on_one_Si": 8, "O_O_bonds": 0}, "structure_from_the_learned_potentials": {"cell_angstrom": [10.5, 10.5, 29.0], "elements": "O O Si O O O O O O Si Si O Si Si Si O O O Si O O O Si O O O Si Si O O Si O O O Si O Si O O Si O O O O O Si O Si O Si Si O O Si Si Si O O O O O Si O O O O Si Si O O O O Hf O O Hf Hf O O Hf O O O Hf O O O O O O O O O Hf O O O Hf Hf O O Hf O Hf O O Hf O Hf O Hf O O O Hf O Hf Hf O O O O O Hf Hf O Hf Hf Hf Hf O O O O O O Hf O O O O Hf O O Rb Rb O Rb Rb Nb Nb Rb O O O Rb O O O O", "tags": "0111101110000010111110111110000101101110001000100110001101101110110101012112212111112221121122221122211112222121211112222211211211111122112222221111111111111111", "positions_angstrom": [[4.499, 5.243, 7.877], [1.897, 2.983, 9.768], [4.95, 4.012, 11.581], [8.089, 9.115, 11.688], [2.891, 8.428, 11.738], [5.368, 9.921, 7.707], [6.114, 4.584, 12.533], [9.212, 0.16, 9.963], [9.693, 7.778, 10.087], [0.792, 3.009, 8.528], [7.914, 2.068, 6.254], [8.447, 5.785, 8.387], [2.76, 0.124, 5.513], [0.438, 2.083, 5.743], [8.358, 6.824, 9.636], [2.792, 8.955, 5.1], [0.758, 4.348, 11.701], [7.564, 8.271, 9.271], [10.201, 3.489, 12.635], [7.811, 6.008, 10.931], [1.466, 6.944, 13.549], [0.823, 3.657, 5.358], [4.1, 8.532, 10.677], [5.99, 0.812, 9.714], [6.693, 0.635, 12.335], [10.016, 2.045, 11.799], [1.66, 10.248, 15.387], [3.788, 9.513, 7.901], [1.086, 4.467, 7.809], [6.609, 2.054, 5.248], [2.963, 7.455, 5.931], [4.542, 7.202, 9.856], [4.731, 3.863, 5.623], [5.137, 2.414, 11.52], [4.161, 5.714, 9.379], [4.02, 1.155, 5.095], [2.119, 4.25, 10.846], [1.97, 9.504, 13.946], [5.409, 9.049, 11.478], [8.201, 5.135, 6.93], [9.337, 1.757, 5.5], [6.716, 5.608, 6.361], [5.597, 5.674, 15.662], [8.079, 3.522, 6.958], [2.84, 0.066, 7.132], [6.01, 0.874, 8.123], [7.74, 2.371, 10.647], [5.057, 2.26, 5.781], [9.622, 5.495, 6.16], [9.227, 1.771, 10.398], [6.414, 1.563, 11.065], [3.342, 8.028, 7.408], [1.396, 0.926, 5.053], [5.08, 5.308, 6.348], [2.559, 8.035, 13.335], [7.568, 5.412, 12.455], [7.493, 1.018, 7.444], [2.37, 1.205, 15.406], [5.144, 4.686, 10.154], [1.676, 6.366, 5.947], [2.629, 5.472, 9.908], [6.669, 9.496, 12.405], [9.876, 2.73, 9.276], [4.261, 6.503, 5.55], [3.552, 9.572, 9.526], [8.807, 4.339, 12.732], [0.707, 5.04, 6.297], [8.683, 9.108, 10.188], [0.707, 1.94, 7.325], [3.341, 4.037, 11.947], [5.08, 1.998, 7.394], [6.724, 9.076, 13.908], [9.111, 4.598, 22.408], [1.969, 7.438, 19.776], [5.628, 2.16, 20.19], [3.859, 2.012, 23.514], [7.359, 2.013, 23.516], [5.646, 10.118, 20.201], [5.608, 5.961, 23.888], [5.748, 7.362, 14.848], [0.795, 1.904, 17.951], [9.106, 10.112, 20.311], [9.09, 7.362, 20.276], [9.125, 8.663, 18.776], [0.355, 8.735, 22.132], [9.112, 3.156, 23.938], [3.859, 8.734, 22.129], [3.972, 2.36, 18.238], [7.468, 10.021, 18.302], [3.863, 6.012, 21.93], [7.331, 4.77, 18.317], [10.379, 7.23, 18.053], [7.353, 8.733, 22.13], [9.104, 9.847, 22.415], [7.357, 6.014, 21.93], [9.104, 0.712, 23.888], [2.108, 4.898, 20.229], [0.27, 6.125, 19.729], [5.607, 9.851, 22.418], [7.364, 3.484, 22.122], [2.108, 3.154, 23.931], [0.437, 0.878, 19.764], [9.415, 3.01, 16.494], [5.594, 3.559, 18.737], [9.044, 4.822, 20.232], [0.359, 6.015, 21.928], [5.612, 4.6, 22.407], [5.608, 0.716, 23.894], [0.356, 7.258, 23.518], [9.206, 2.042, 19.791], [3.858, 7.258, 23.518], [5.767, 8.579, 16.41], [9.103, 8.402, 23.942], [5.605, 4.858, 20.292], [8.971, 3.503, 18.47], [3.883, 10.1, 18.336], [7.348, 6.202, 19.819], [0.357, 2.011, 23.512], [2.107, 5.959, 23.884], [3.861, 3.483, 22.12], [2.107, 0.712, 23.885], [0.355, 0.764, 21.929], [3.768, 7.645, 18.174], [7.345, 0.909, 19.779], [7.354, 7.258, 23.519], [1.882, 3.618, 16.417], [2.168, 3.51, 18.555], [2.107, 9.846, 22.413], [5.716, 8.733, 18.36], [3.789, 6.269, 19.761], [0.294, 3.06, 14.062], [0.419, 9.766, 18.52], [2.129, 2.122, 20.071], [2.023, 9.159, 16.553], [3.865, 0.764, 21.931], [2.107, 8.401, 23.941], [3.925, 1.009, 19.83], [0.307, 4.535, 18.421], [7.355, 0.764, 21.932], [0.359, 3.484, 22.118], [5.604, 8.405, 23.947], [2.111, 4.598, 22.407], [9.108, 5.961, 23.886], [5.61, 3.158, 23.933], [2.426, 0.92, 11.954], [7.599, 0.612, 15.756], [5.577, 7.33, 19.901], [8.628, 5.75, 16.014], [9.7, 8.307, 13.762], [0.632, 2.327, 15.945], [2.322, 8.959, 18.485], [4.336, 3.276, 15.148], [3.863, 4.844, 18.333], [0.107, 0.318, 15.525], [2.214, 10.092, 20.22], [2.411, 6.28, 16.064], [7.175, 2.281, 18.197], [3.994, 7.704, 14.01], [7.456, 6.521, 13.583], [7.484, 7.514, 18.253]]}, "structure_after_r2SCAN": {"cell_angstrom": [10.5, 10.5, 29.0], "elements": "O O Si O O O O O O Si Si O Si Si Si O O O Si O O O Si O O O Si Si O O Si O O O Si O Si O O Si O O O O O Si O Si O Si Si O O Si Si Si O O O O O Si O O O O Si Si O O O O Hf O O Hf Hf O O Hf O O O Hf O O O O O O O O O Hf O O O Hf Hf O O Hf O Hf O O Hf O Hf O Hf O O O Hf O Hf Hf O O O O O Hf Hf O Hf Hf Hf Hf O O O O O O Hf O O O O Hf O O Rb Rb O Rb Rb Nb Nb Rb O O O Rb O O O O", "tags": "0111101110000010111110111110000101101110001000100110001101101110110101012112212111112221121122221122211112222121211112222211211211111122112222221111111111111111", "positions_angstrom": [[4.499, 5.243, 7.877], [1.932, 2.961, 9.728], [5.006, 3.975, 11.583], [8.161, 9.084, 11.678], [2.959, 8.248, 11.654], [5.368, 9.921, 7.707], [6.212, 4.548, 12.476], [9.222, 0.121, 9.89], [9.747, 7.762, 10.044], [0.792, 3.009, 8.528], [7.914, 2.068, 6.254], [8.447, 5.785, 8.387], [2.76, 0.124, 5.513], [0.438, 2.083, 5.743], [8.411, 6.794, 9.65], [2.792, 8.955, 5.1], [0.795, 4.244, 11.679], [7.583, 8.219, 9.302], [10.3, 3.333, 12.63], [7.955, 5.921, 10.934], [1.558, 6.653, 13.381], [0.823, 3.657, 5.358], [4.159, 8.472, 10.626], [5.987, 0.819, 9.708], [6.731, 0.566, 12.325], [10.076, 1.919, 11.752], [1.862, 9.913, 15.323], [3.788, 9.513, 7.901], [1.086, 4.467, 7.809], [6.609, 2.054, 5.248], [2.963, 7.455, 5.931], [4.626, 7.163, 9.786], [4.731, 3.863, 5.623], [5.195, 2.378, 11.564], [4.195, 5.673, 9.39], [4.02, 1.155, 5.095], [2.165, 4.201, 10.847], [2.092, 9.19, 13.866], [5.471, 9.016, 11.394], [8.201, 5.135, 6.93], [9.337, 1.757, 5.5], [6.716, 5.608, 6.361], [5.707, 5.362, 15.448], [8.079, 3.522, 6.958], [2.84, 0.066, 7.132], [6.01, 0.874, 8.123], [7.775, 2.321, 10.645], [5.057, 2.26, 5.781], [9.622, 5.495, 6.16], [9.255, 1.718, 10.369], [6.451, 1.518, 11.078], [3.342, 8.028, 7.408], [1.396, 0.926, 5.053], [5.08, 5.308, 6.348], [2.664, 7.745, 13.225], [7.703, 5.288, 12.441], [7.493, 1.018, 7.444], [2.586, 0.861, 15.275], [5.176, 4.628, 10.138], [1.676, 6.366, 5.947], [2.668, 5.442, 9.923], [6.71, 9.425, 12.366], [9.878, 2.72, 9.265], [4.261, 6.503, 5.55], [3.569, 9.54, 9.519], [8.892, 4.173, 12.744], [0.707, 5.04, 6.297], [8.725, 9.075, 10.17], [0.707, 1.94, 7.325], [3.397, 3.996, 11.935], [5.08, 1.998, 7.394], [6.714, 8.932, 13.837], [9.377, 4.158, 22.296], [2.227, 7.01, 19.669], [5.89, 1.72, 20.094], [4.126, 1.571, 23.402], [7.626, 1.572, 23.404], [5.905, 9.679, 20.073], [5.874, 5.52, 23.776], [5.877, 7.088, 14.73], [0.999, 1.511, 17.829], [9.365, 9.682, 20.201], [9.357, 6.931, 20.168], [9.383, 8.235, 18.681], [0.622, 8.294, 22.02], [9.378, 2.715, 23.826], [4.125, 8.293, 22.017], [4.24, 1.928, 18.132], [7.738, 9.599, 18.196], [4.129, 5.572, 21.818], [7.582, 4.349, 18.204], [10.658, 6.815, 17.948], [7.62, 8.292, 22.018], [9.37, 9.406, 22.303], [7.623, 5.573, 21.818], [9.371, 0.272, 23.776], [2.381, 4.469, 20.112], [0.538, 5.704, 19.626], [5.873, 9.41, 22.306], [7.63, 3.043, 22.01], [2.374, 2.713, 23.819], [0.682, 0.458, 19.669], [9.622, 2.677, 16.386], [5.86, 3.117, 18.66], [9.298, 4.391, 20.116], [0.626, 5.574, 21.816], [5.878, 4.16, 22.295], [5.874, 0.275, 23.782], [0.622, 6.817, 23.406], [9.467, 1.616, 19.692], [4.124, 6.818, 23.406], [6.012, 8.222, 16.325], [9.369, 7.961, 23.83], [5.868, 4.43, 20.184], [9.231, 3.094, 18.388], [4.125, 9.679, 18.217], [7.606, 5.772, 19.714], [0.624, 1.57, 23.4], [2.373, 5.518, 23.772], [4.128, 3.042, 22.008], [2.374, 0.271, 23.773], [0.621, 0.323, 21.817], [4.025, 7.223, 18.069], [7.616, 0.474, 19.678], [7.62, 6.817, 23.407], [2.136, 3.234, 16.327], [2.438, 3.1, 18.455], [2.373, 9.405, 22.301], [5.968, 8.307, 18.283], [4.053, 5.838, 19.65], [0.466, 2.83, 13.99], [0.674, 9.359, 18.426], [2.38, 1.682, 19.938], [2.262, 8.804, 16.449], [4.131, 0.323, 21.819], [2.373, 7.96, 23.829], [4.186, 0.573, 19.72], [0.572, 4.116, 18.332], [7.621, 0.323, 21.82], [0.626, 3.043, 22.006], [5.871, 7.964, 23.835], [2.377, 4.157, 22.295], [9.374, 5.52, 23.774], [5.876, 2.717, 23.821], [2.477, 0.843, 12.159], [7.761, 0.284, 15.718], [5.837, 6.894, 19.795], [8.776, 5.395, 15.916], [9.845, 8.15, 13.703], [0.834, 1.984, 15.884], [2.57, 8.537, 18.392], [4.606, 2.883, 15.156], [4.134, 4.416, 18.218], [0.312, -0.003, 15.45], [2.481, 9.651, 20.104], [2.6, 5.886, 15.902], [7.444, 1.856, 18.11], [4.111, 7.383, 13.849], [7.634, 6.402, 13.566], [7.742, 7.09, 18.151]]}, "run_times": ["melt and quench of 2 cells with the learned potential PET-MAD, 64 runs (160 atoms): 2,134 to 6,205 s each on 4 vCPUs (AMD EPYC, Intel Xeon).", "r²SCAN relaxation, 126 runs (160 atoms): 122 to 906 s each on 16 vCPUs (AMD EPYC, Intel Xeon).", "HSE06 single point, 4 runs (160 atoms): 405 to 897 s each on 16 vCPUs (AMD EPYC, Intel Xeon)."]}